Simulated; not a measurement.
{"formula": "Pd3Sn", "space_group": "Pm-3m", "property": "relaxed structure and ground state", "method": {"name": "vdW-DF2", "program": "VASP 6.6.1", "in_general": "The crystal is relaxed with density functional theory in VASP, a plane-wave PAW code, using vdW-DF2, a nonlocal van der Waals functional, with spin. DFT starts from a learned potential's guess (PET-MAD or PET-OMat) where that lies near the starting structure, and from the starting structure too where the guess goes far. A few collinear magnetic orders are tried wherever a moment survives, and the relaxation keeps the starting symmetry unless such an order lowers it. All this is at 0 K, for perfectly ordered crystals, without zero-point energy, spin–orbit coupling or a Hubbard U. VASP gives the energies, forces and stresses, and our own optimiser moves the atoms and the cell, with the stress corrected for the finite cutoff."}, "structure": {"cell": {"a": 4.188}, "sites": [["Pd", "3c", 0, 0.5, 0.5], ["Sn", "1a", 0, 0, 0]], "relaxed_in": "vdW-DF2", "starting_structure": "a measured one from the Crystallography Open Database", "before_relaxation": {"space_group": "Pm-3m", "cell": {"a": 3.967}, "sites": [["Pd", "3c", 0, 0.5, 0.5], ["Sn", "1a", 0, 0, 0]]}}, "values": {"volume_Å3_per_atom": 18.36, "density_g_per_cm3": 9.9, "formation_energy_eV_per_atom": -0.349, "band_gap_eV": 0.0, "magnetic_order": "none"}, "measured": ["Measured at an unlisted temperature: a = 3.967 Å (Shelton et al., The Canadian Mineralogist 19, 599, 1981; COD 9004160). The relaxed volume is 17.7% larger."], "notes_on_the_results": {"notes": ["Relaxed Pd₃Sn: space group Pm-3m, 4 atoms in the primitive cell, 18.36 Å³ per atom, 9.90 g/cm³", "Neighbours: Pd has 8 Pd at 2.96 Å and 4 Sn at 2.96 Å [cuboctahedron]. Sn has 12 Pd at 2.96 Å [cuboctahedron].", "Formation energy: −0.349 eV per atom, from fcc Pd (space group Fm-3m, ferromagnetic in vdW-DF2, unlike the real metal) and grey Sn (space group Fd-3m).", "Magnetism: no moments. No lower state came from starting with parallel spins.", "Band gap (vdW-DF2): none, as the valence and conduction bands overlap, by at least 0.58 eV. The density of states at the Fermi level, averaged over about 0.1 eV, is 0.18 per eV per atom."]}, "run_times": {"this_calculation": ["VASP, vdW-DF2 single point, 3 runs (4 atoms, light settings): from 13 s (500 k-points) to 24 s (500 k-points, spin-polarised) on 16 vCPUs (AMD EPYC), summing to 59 s.", "The learned potential PET-OMat, finite-difference Hessian to precondition DFT's relaxation, 2 runs (4 atoms): 7 to 8 s each on 4 vCPUs (AMD EPYC).", "VASP, vdW-DF2 relaxation, 2 runs (4 atoms): 58 s (7×7×7 k-mesh, 4 steps) and 96 s (1,458 k-points, 3 steps) on 16 vCPUs (AMD EPYC).", "VASP, vdW-DF2 single point with band energies (4 atoms, 686 k-points, bands at 300 k-points): 81 s on 16 vCPUs (Intel Xeon).", "Together these used 79 vCPU-minutes."]}}